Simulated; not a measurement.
{"formula": "LaMnF5", "space_group": "C2/c", "property": "lattice thermal conductivity", "of": {"temperature_K": 600}, "method": {"name": "the phonons' Boltzmann equation with three-phonon, four-phonon and isotope scattering but none by spins, and wave-like tunnelling between branches, on forces from r²SCAN+U", "program": "The DFT code, phono3py 4.13 and FourPhonon 1.3, with our own scripts for the force constants", "known_error": "In our tests near 300 K, some in PBEsol, crystals that were too anharmonic for this method or had imaginary modes came out at 0.3 to 4 times the measured value."}, "notes": ["The crystal is taken as perfectly ordered, and any mixing of its elements on one kind of site, as in a solid solution, would usually lower the conductivity, and greatly if their masses differ widely.", "The forces are those of the antiferromagnetic state that was calculated, at 0 K. Heat that the spins carry is left out, and so is their scattering of phonons. That scattering would lower the lattice's part, above all where the spins are disordered. In our test at 300 K, MnF₂, MnO and MnTe, and NiO and Fe₂O₃ with a U, came out at 0.7 to 1.4 times their measured conductivities, but Cr₂O₃ at 3.4 times.", "An element's sites are numbered in the order in which the structure lists them.", "Wavevectors q are in the reciprocal axes of the conventional cell.", "The remaining notes are on the crystal's structure and ground state.", "In our tests on five chlorides and bromides, the gap in r²SCAN with a U was up to 1.5 eV too narrow. We have tested no fluoride, whose gap may be several eV too narrow.", "r²SCAN+U can choose the wrong magnetic order, or give one to a crystal that really has none."], "caution": "Some of these results are doubtful; see the notes after them.", "values": {"conductivity_W_per_m_K": null}, "structure": {"cell": {"a": 9.526, "b": 6.965, "c": 8.054, "beta": 114.9}, "sites": [["La", "4e", 0, 0.4469, 0.25], ["Mn", "4a", 0, 0, 0], ["F", "4e", 0, 0.1003, 0.25], ["F", "8f", 0.0074, 0.3095, 0.9677], ["F", "8f", 0.2375, 0.0198, 0.6216]], "relaxed_in": "r²SCAN+U (U = 1.7 eV on Mn)", "starting_structure": "a guess, made by putting other elements into a known structure and scaling its cell"}, "ground_state": {"method": "r²SCAN+U", "program": "dft", "energy_above_hull_meV_per_atom": 102, "magnetic_order": "antiferromagnetic"}, "notes_on_the_results": {"notes": ["The conductivity isn't settled, since in displacements as large as thermal motion's at 600 K the cubic forces are 32.0% of the harmonic ones, and we trust force constants of the lattice at rest only up to 30%. The fitted force constants give no imaginary phonon.", "Its phonons' widths are on average 32.1% of their frequencies, counting none as over 100%, where we trust this perturbation theory only up to 8%. Without four-phonon scattering, whose calculated rates are unsure once they are so high, the mean width would be 13.9%. The solution itself came to 0.90 W/(m K), as a mean over directions. That and the figures below may be far off, and count as no values. In our tests, crystals that were too anharmonic mostly came out at 0.4 to 0.9 times their measured conductivities, but CuI at 4 times. The force constants were fitted to the forces in 100 randomly displaced supercells, with Born charges found by perturbation theory with PBEsol+U, on the crystal as relaxed in that, with a U of 3.9 eV on Mn.", "By direction, the solution came to 1.11 W/(m K) along a, 0.71 along b and 0.82 along c, and its principal values are 0.71, 0.82 and 1.16. The lowest lies along b.", "The heat capacity is 2.32 MJ/(m³ K). In displacements as large as classical thermal motion's, the cubic forces are 32% of the harmonic ones. The strongest bonds set that figure, which says little of a loosely held atom. Over all the modes, most of which carry little heat, the phonons' widths are on average 32.1% of their frequencies, and would be 13.9% without four-phonon scattering. Four-phonon collisions make 46% of the scattering of those that carry the heat.", "Half of the heat is carried by phonons below 61 cm⁻¹, and nine tenths below 389, in a spectrum that reaches 560. Half is carried by free paths of over 0.56 nm, in modes that hold 2.6% of the heat capacity. Half is carried by phonons that are faster than 2.6 km/s, and half by those that live longer than 0.20 ps. These medians follow whichever modes still carry the heat, so more scattering can raise them.", "By frequency, in steps of 50 cm⁻¹ from zero, the shares of the heat are 44, 15, 8, 7, 5, 4, 3, 4 and 5%, with 4% above 450. By branch, counted from the lowest at each wavevector, the first 6 carry 23, 20, 5, 4, 3 and 2%, and the other 36 together 44%.", "These are the 8 modes with the largest shares of the heat on this mesh of 630 wavevectors, each with its number of equivalent wavevectors, its frequency, speed and lifetime, and their joint share: branch 2 at q = (0, 1/9, 1/7), ×4, 23 cm⁻¹, 6.2 km/s, 1.8 ps, 3.4%; branch 2 at q = (0, 0, 1/7), ×2, 21 cm⁻¹, 6.6 km/s, 2.4 ps, 3.0%; branch 1 at q = (0, 2/9, 1/7), ×4, 26 cm⁻¹, 5.6 km/s, 1.7 ps, 2.0%; branch 1 at q = (0, 0, 1/7), ×2, 17 cm⁻¹, 2.7 km/s, 9.1 ps, 2.0%; branch 1 at q = (0, 1/9, 1/7), ×4, 21 cm⁻¹, 2.5 km/s, 6.4 ps, 1.8%; branch 2 at q = (0, 1/9, 0), ×2, 15 cm⁻¹, 2.7 km/s, 11 ps, 1.8%; branch 1 at q = (1/5, 1/9, −2/7), ×4, 24 cm⁻¹, 5.1 km/s, 1.5 ps, 1.6%; branch 2 at q = (1/5, 0, −1/7), ×2, 33 cm⁻¹, 4.4 km/s, 2.5 ps, 1.6%. The modes nearest Γ also stand for the longer waves that the mesh misses, so their shares, and those of the lowest frequencies, depend on the mesh. The four-phonon rates are sampled at random, so the lifetime and share of a mode that is scattered mostly that way can be far off.", "It would be 54% higher without four-phonon scattering, the same with one isotope of each element, and the same by relaxation times, which treat every collision as resisting the flow. Tunnelling between modes gives 62% of it, or 0.55 W/(m K), which is left out of the shares of the heat above. Our own correction for the longest sound waves, which phono3py's mesh samples poorly, gives 4% of the conductivity. In grains of 100 nm, whose walls scatter every phonon, it is 0.88 W/(m K), or 98% as much. That includes 0.55 W/(m K) of tunnelling, which was calculated again with the walls' scattering added to the modes' widths. Of the heat in those grains, tunnelling aside, half is carried below 67 cm⁻¹ and nine tenths below 394, and the lowest three branches carry 45%. With tunnelling, the conductivity within such a grain is 1.09 W/(m K) along a, 0.70 along b and 0.81 along c. Tunnelling isn't calculated again for the mean values without four-phonon scattering and with one isotope of each element, but is held at 0.55 W/(m K).", "By the fitted force constants, the lowest optical mode at Γ is 36 cm⁻¹, with 100% of its kinetic energy on F (56% on F3 and 37% on F2); and the lowest mode of the waves that double the cell, at the zone-boundary point q = (1, 0, 0), is 23 cm⁻¹, moving the atoms mostly along c, with 59% of its kinetic energy on La, 22% on F (14% on F2) and 18% on Mn. Under 40 cm⁻¹ the fit can be off by tens of cm⁻¹, and can hide a weak instability. A mode can be low because its atoms are heavy, so these shares needn't show which atom is held most loosely.", "At 600 K its phonons are strongly damped. Heat then also shifts their frequencies, which is left out, and can change the value by a third or more.", "A separate calculation of its harmonic spectrum, by frozen waves, found no imaginary mode at its own wavevectors."]}, "run_times": {"this_property": ["Drawing of randomly displaced supercells: 2 s on 4 vCPUs (AMD EPYC).", "r²SCAN+U single point, 102 runs (spin-polarised): from 6 s (42 atoms, 6 k-points) to 89 s (70 atoms, 6 k-points) on 16 vCPUs, summing to 51 min.", "r²SCAN+U single point, 2 runs (42 atoms, 4 k-points, spin-polarised): 30 to 35 s each on 4 vCPUs (Intel Xeon).", "PBEsol+U single point (14 atoms, 45 k-points, spin-polarised): 16 s on 4 vCPUs (Intel Xeon).", "PBEsol+U single point (14 atoms, 180 k-points, spin-polarised): 23 s on 16 vCPUs (Intel Xeon).", "PBEsol+U relaxation (14 atoms, 45 k-points, spin-polarised, 5 steps): 8 s on 16 vCPUs (AMD EPYC).", "PBEsol+U single point with band energies, 2 runs (14 atoms, 180 k-points, spin-polarised): 22 s (bands at 81 k-points) and 48 s (bands at 179 k-points) on 16 vCPUs (Intel Xeon).", "PBEsol+U DFPT permittivity and Born charges with their ground state (14 atoms, 45 k-points, further k-points of its own for the field's response, spin-polarised): 50 s on 16 vCPUs (Intel Xeon).", "phono3py and FourPhonon, phonon Boltzmann transport with three-phonon scattering and randomly sampled four-phonon processes, after a fit of force constants to given forces (14 atoms, 630 three-phonon q-points): 11 min on 16 vCPUs (AMD EPYC).", "Together these used 17 vCPU-hours."]}}